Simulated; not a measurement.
{"conductor": "Ir (fcc)", "boundary": "Σ3 (112)[1-10] symmetric tilt boundary", "disorientation_deg": 60.0, "guest": "Ru", "series": ["The resistance that guests add to the Σ3 (112)[1-10] symmetric tilt boundary of Ir (fcc)", "The resistance that Ru adds to conductors' grain boundaries"], "method": "Landauer transmission at zero bias between two semi-infinite perfect crystals, from plane-wave PAW DFT in our DFT code, in r²SCAN, PBEsol, LAK (the meta-GGA of Lebeda, Aschebrock and Kümmel) and PBEsol+SOC (with spin–orbit coupling), all on one structure. The junction's potential comes from a slab of 62 atoms, with about 15 Å or more of each crystal, k-points that span 38 Å or more, a Gaussian smearing of 0.1 eV and no search for lower electronic states. Each crystal's potential comes from a bulk run of its own. The plane waves fade out smoothly around 570 eV in r²SCAN, 360 eV in PBEsol, 570 eV in LAK and 360 eV in PBEsol+SOC. The conductance per area, G, is averaged over the electrons' energies at 300 K, with the atoms at rest, and is summed over 1,246 inequivalent k-points in r²SCAN, which the program refined. With G₁ and G₂ the perfect crystals' ballistic conductances, the specific resistance is 1/G − (1/G₁ + 1/G₂)/2, a formula that takes the arriving electrons' directions to be randomised. 1 fΩ m² is 10⁻¹⁵ Ω m². Those sizes and methods are of the cell with 5.52 guests per nm². The clean boundary has the same cutoffs, in its own repeat.", "structure_found_by": "The clean boundary is flat, ordered and at 0 K. 2,336 trials on interatomic potentials, ranked by the learned potential PET-MAD, proposed its forms. r²SCAN relaxed the best in a periodic bicrystal, whose boundaries are about 13 Å apart, and this is the lowest that ended soundly, or the simplest that ties with it. It was then set between two perfect crystals at r²SCAN's lattice, which were held at the offset of that bicrystal's grains, and r²SCAN relaxed the 19 Å between them again, in a slab with about 7 Å or more of each. At 1.38 guests per nm², a learned potential proposed the guest's sites, r²SCAN relaxed 5 of them, and the lowest sound one was taken. Each denser cell starts from that site in a smaller repeat, with no new search, so it needn't be the lowest form at its coverage, and whether it would form wasn't calculated. Every cell was relaxed as a bicrystal with guests at one of its two boundaries, whose grains could part and slide, and then between perfect crystals as the clean one was. The guests are an ordered array, and not a random one. The dilute guest had no moment over 0.1 μB, so no cell has spin.", "tests": "On 15 ordered grain boundaries in 11 conductors, 25 Å of each crystal in the slab changed the resistance by at most 0.5%. Relaxing a region about 10 Å thicker around each of those boundaries changed its resistance by at most 2%. As a second code, SIESTA with TBtrans repeated 200 of our smaller ordered boundaries in PBEsol, on the same structures and by the same formula. Of those, 95 had a guest, and 183 were drawn at random. It gave no result on 2 more. Our DFT code's whole resistance differed from SIESTA's by a median 1.3%, and by at most 20%. In seven null tests, in which the guest was the host's own atom in a shaken supercell, the resistance came within 1.5% of the clean boundary's, and our margin for a real change is twice that. Without the refined run, what the guests add in the main method moved by a median 0.2% of the clean boundary's resistance, and by at most 3%, in 51 cells of 19 cases. A null test at copper's coherent twin was then 3.6% off, so without that run the margin is 7% at a boundary that reflects under a tenth.", "lab_check": "We found no usable measurement of what a known amount of an impurity adds to a boundary's resistance. On elemental metals' clean boundaries this method missed its lab check, as in earlier studies, since real polycrystals resisted up to several times as much.", "the_dilute_site": {"about": "In r²SCAN, PBEsol and RPBE, on r²SCAN's structures, scaled to each method's lattice, at a fixed length and at 0 K. A negative energy favours the boundary over the guest's lowest site in the bulk. In 20 tests, twice the area moved such an energy by about 0.04 eV on average (3 to 6% of the mean size), and by 0.2 eV at most. The lab check above isn't of these energies.", "sort": "in place of Ir", "distance_from_the_boundary's_plane_A": 2.83, "segregation_energy_eV": {"r²SCAN": 0.02, "PBEsol": 0.01, "RPBE": 0.01}}, "by_coverage": [{"guests_per_nm2": 1.38, "guests'_spacing_along_their_rows_and_between_those_A": [8.6, 8.4], "doubts": ["Some of these results are doubtful; see the notes after them."], "results": {"r²SCAN": {"specific_resistance_fOhm_m2": 0.588, "conductance_per_fOhm_m2": 0.9177, "perfect_crystal's_ballistic_conductance_per_fOhm_m2": 1.99, "percent_of_channels_reflected": 54.0, "program's_estimate_of_the_k_sum's_error_in_the_conductance_percent": 0.8}, "PBEsol": {"specific_resistance_fOhm_m2": 0.576, "conductance_per_fOhm_m2": 0.932, "perfect_crystal's_ballistic_conductance_per_fOhm_m2": 2.01, "percent_of_channels_reflected": 53.7, "program's_estimate_of_the_k_sum's_error_in_the_conductance_percent": 0.9}, "LAK": {"specific_resistance_fOhm_m2": 0.617, "conductance_per_fOhm_m2": 0.8874, "perfect_crystal's_ballistic_conductance_per_fOhm_m2": 1.96, "percent_of_channels_reflected": 54.7, "program's_estimate_of_the_k_sum's_error_in_the_conductance_percent": 0.9}, "PBEsol+SOC": {"specific_resistance_fOhm_m2": 0.618, "conductance_per_fOhm_m2": 0.8738, "perfect_crystal's_ballistic_conductance_per_fOhm_m2": 1.9, "percent_of_channels_reflected": 54.0, "program's_estimate_of_the_k_sum's_error_in_the_conductance_percent": 1.0}}, "clean_boundary's_specific_resistance_fOhm_m2": {"r²SCAN": 0.575, "PBEsol": 0.563, "LAK": 0.603, "PBEsol+SOC": 0.602}, "added_resistance_fOhm_m2": {"r²SCAN": 0.014, "PBEsol": 0.014, "LAK": 0.014, "PBEsol+SOC": 0.017}, "added_as_percent_of_the_clean": {"r²SCAN": 2, "PBEsol": 2, "LAK": 2, "PBEsol+SOC": 3}, "agreement": "The change is within our margin of 3% in every method.", "in_r²SCAN": {"guest's_neighbours_within_1.25_times_its_shortest_bonds_A": {"Ir": [2.65, 2.65, 2.65, 2.7, 2.7, 2.7, 2.71, 2.71, 2.74, 2.74, 2.74, 2.74]}, "widening_over_the_clean_boundary_A": -0.01, "grains'_slide_from_the_start_A": 0.0, "largest_change_in_a_distance_under_3.5_A_from_the_start_A": 0.01, "guest's_Bader_charge_e": 0.37}, "notes_on_the_results": {"doubts": ["In r²SCAN and PBEsol and LAK and PBEsol+SOC this cell or the clean one lacks the second, refined self-consistent run, so their difference is less sure."]}}, {"guests_per_nm2": 2.76, "guests'_spacing_along_their_rows_and_between_those_A": [5.4, 6.7], "doubts": ["Some of these results are doubtful; see the notes after them."], "results": {"r²SCAN": {"specific_resistance_fOhm_m2": 0.598, "conductance_per_fOhm_m2": 0.91, "perfect_crystal's_ballistic_conductance_per_fOhm_m2": 2.0, "percent_of_channels_reflected": 54.5, "program's_estimate_of_the_k_sum's_error_in_the_conductance_percent": 0.9}, "PBEsol": {"specific_resistance_fOhm_m2": 0.586, "conductance_per_fOhm_m2": 0.9238, "perfect_crystal's_ballistic_conductance_per_fOhm_m2": 2.01, "percent_of_channels_reflected": 54.1, "program's_estimate_of_the_k_sum's_error_in_the_conductance_percent": 0.7}, "LAK": {"specific_resistance_fOhm_m2": 0.628, "conductance_per_fOhm_m2": 0.8804, "perfect_crystal's_ballistic_conductance_per_fOhm_m2": 1.97, "percent_of_channels_reflected": 55.3, "program's_estimate_of_the_k_sum's_error_in_the_conductance_percent": 0.8}, "PBEsol+SOC": {"specific_resistance_fOhm_m2": 0.628, "conductance_per_fOhm_m2": 0.8661, "perfect_crystal's_ballistic_conductance_per_fOhm_m2": 1.9, "percent_of_channels_reflected": 54.4, "program's_estimate_of_the_k_sum's_error_in_the_conductance_percent": 0.9}}, "clean_boundary's_specific_resistance_fOhm_m2": {"r²SCAN": 0.575, "PBEsol": 0.563, "LAK": 0.603, "PBEsol+SOC": 0.602}, "added_resistance_fOhm_m2": {"r²SCAN": 0.024, "PBEsol": 0.023, "LAK": 0.025, "PBEsol+SOC": 0.026}, "added_as_percent_of_the_clean": {"r²SCAN": 4, "PBEsol": 4, "LAK": 4, "PBEsol+SOC": 4}, "agreement": "All 4 methods with a value have it raise the resistance, by 4%.", "in_r²SCAN": {"guest's_neighbours_within_1.25_times_its_shortest_bonds_A": {"Ir": [2.64, 2.65, 2.65, 2.7, 2.7, 2.7, 2.72, 2.72, 2.73, 2.74, 2.74, 2.74]}, "widening_over_the_clean_boundary_A": -0.02, "grains'_slide_from_the_start_A": 0.0, "largest_change_in_a_distance_under_3.5_A_from_the_start_A": 0.05, "guest's_Bader_charge_e": 0.37}, "notes_on_the_results": {"doubts": ["In r²SCAN and PBEsol and LAK and PBEsol+SOC this cell or the clean one lacks the second, refined self-consistent run, so their difference is less sure."]}}, {"guests_per_nm2": 5.52, "guests'_spacing_along_their_rows_and_between_those_A": [2.7, 6.7], "doubts": ["Some of these results are doubtful; see the notes after them."], "results": {"r²SCAN": {"specific_resistance_fOhm_m2": 0.623, "conductance_per_fOhm_m2": 0.8901, "perfect_crystal's_ballistic_conductance_per_fOhm_m2": 2.0, "percent_of_channels_reflected": 55.5, "program's_estimate_of_the_k_sum's_error_in_the_conductance_percent": 0.9}, "PBEsol": {"specific_resistance_fOhm_m2": 0.61, "conductance_per_fOhm_m2": 0.9039, "perfect_crystal's_ballistic_conductance_per_fOhm_m2": 2.01, "percent_of_channels_reflected": 55.1, "program's_estimate_of_the_k_sum's_error_in_the_conductance_percent": 0.8}, "LAK": {"specific_resistance_fOhm_m2": 0.655, "conductance_per_fOhm_m2": 0.8597, "perfect_crystal's_ballistic_conductance_per_fOhm_m2": 1.97, "percent_of_channels_reflected": 56.3, "program's_estimate_of_the_k_sum's_error_in_the_conductance_percent": 0.9}, "PBEsol+SOC": {"specific_resistance_fOhm_m2": 0.655, "conductance_per_fOhm_m2": 0.8474, "perfect_crystal's_ballistic_conductance_per_fOhm_m2": 1.9, "percent_of_channels_reflected": 55.5, "program's_estimate_of_the_k_sum's_error_in_the_conductance_percent": 0.9}}, "clean_boundary's_specific_resistance_fOhm_m2": {"r²SCAN": 0.575, "PBEsol": 0.563, "LAK": 0.603, "PBEsol+SOC": 0.602}, "added_resistance_fOhm_m2": {"r²SCAN": 0.049, "PBEsol": 0.047, "LAK": 0.052, "PBEsol+SOC": 0.053}, "added_as_percent_of_the_clean": {"r²SCAN": 8, "PBEsol": 8, "LAK": 9, "PBEsol+SOC": 9}, "agreement": "All 4 methods with a value have it raise the resistance, by 8% to 9%.", "in_r²SCAN": {"guest's_neighbours_within_1.25_times_its_shortest_bonds_A": {"Ir": [2.64, 2.65, 2.65, 2.69, 2.69, 2.69, 2.73, 2.73, 2.73, 2.73], "Ru": [2.72, 2.72]}, "widening_over_the_clean_boundary_A": -0.03, "grains'_slide_from_the_start_A": 0.01, "largest_change_in_a_distance_under_3.5_A_from_the_start_A": 0.04, "guest's_Bader_charge_e": 0.33}, "notes_on_the_results": {"doubts": ["In r²SCAN and PBEsol and LAK and PBEsol+SOC this cell or the clean one lacks the second, refined self-consistent run, so their difference is less sure."]}}], "the_boundary": {"about": "In r²SCAN, for the clean boundary in the periodic bicrystal. A bond joins atoms within 3.28 Å. An atom is disturbed if its neighbours lie, as a root mean square, over a tenth of the shortest bond from their places in either grain.", "lattice_constants_A": [3.845, 3.845, 3.845], "energy_J_m2": 0.97, "excess_volume_A3_per_A2": 0.23, "repeat's_area_A2": 18.1, "the_boundary's_plane_is": "a glide plane", "disturbed_atoms_per_nm2": 33.1, "net_bonds_missing_per_nm2": 22.1, "shortest_distances_A": {"bicrystal": {"Ir–Ir": 2.62}, "bulk": {"Ir–Ir": 2.72}}}, "structure_at_5.52_guests_per_nm2": {"guest's_place_among_the_atoms_between_counted_from_0": 8, "repeat_in_the_plane_A": [[2.7188, 0.0, 0.0], [0.0, 6.6597, 0.0]], "lower_crystal": {"fills_the_heights_below_A": 3.259, "vectors_A": [[-2.7188, 0.0, 0.0], [0.0, -6.6597, 0.0], [1.3594, -2.2199, 0.7849]], "atoms_A": [["Ir", 2.037, 3.886, 6.79]]}, "atoms_between_A": [["Ir", 2.037, 6.104, 3.666], ["Ir", 0.678, 3.885, 4.426], ["Ir", 2.037, 1.663, 5.212], ["Ir", 0.678, 6.107, 6.034], ["Ir", 2.037, 3.873, 6.775], ["Ir", 0.678, 1.667, 7.585], ["Ir", 2.037, 6.132, 8.393], ["Ir", 0.678, 3.883, 9.097], ["Ru", 2.037, 1.67, 9.95], ["Ir", 0.678, 6.151, 10.746], ["Ir", 2.037, 3.88, 11.392], ["Ir", 0.678, 1.74, 12.22], ["Ir", 0.678, 5.046, 13.299], ["Ir", 2.037, 0.549, 14.124], ["Ir", 0.678, 2.791, 14.784], ["Ir", 2.037, 4.988, 15.601], ["Ir", 0.678, 0.558, 16.443], ["Ir", 2.037, 2.778, 17.165], ["Ir", 0.678, 4.99, 17.977], ["Ir", 2.037, 0.543, 18.77], ["Ir", 0.678, 2.771, 19.52], ["Ir", 2.037, 4.988, 20.333], ["Ir", 0.678, 0.55, 21.121], ["Ir", 2.037, 2.769, 21.884]], "upper_crystal": {"fills_the_heights_above_A": 22.29, "vectors_A": [[2.7188, 0.0, 0.0], [0.0, 6.6597, 0.0], [-1.3594, 2.2199, 0.7849]], "atoms_A": [["Ir", 2.037, 0.553, 18.758]]}}, "notes_on_the_results": {"doubts": ["In r²SCAN the guest hardly binds to this boundary, if at all, so it wouldn't gather there. Its site lies 2.8 Å from the plane, inside a grain."]}, "run_times": ["r²SCAN relaxation between two leads, in our DFT code, 2 runs (42 atoms): 56 to 383 s each on 16 vCPUs (AMD EPYC, Intel Xeon).", "r²SCAN relaxation of a bicrystal and its third vector, in our DFT code, 2 runs (128 atoms): 101 to 167 s each on 32 vCPUs (AMD EPYC, AMD EPYC 9755).", "r²SCAN relaxation between two leads, in our DFT code, 2 runs (84 to 168 atoms): 271 to 1,568 s each on 32 vCPUs (Intel Xeon).", "r²SCAN transmission in our DFT code, in which at least one calculation stopped for want of memory: 1,853 s on 32 vCPUs (Intel Xeon).", "r²SCAN transmission in our DFT code (248 atoms): 461 s on one H100.", "PBEsol transmission in our DFT code, 2 runs (124 to 248 atoms): 1,169 to 4,228 s each on 32 vCPUs (AMD EPYC).", "LAK transmission in our DFT code, in which at least one calculation stopped for want of memory (248 atoms): 2,626 s on 32 vCPUs (Intel Xeon).", "LAK transmission in our DFT code (248 atoms): 443 s on one H100.", "PBEsol+SOC transmission in our DFT code, 2 runs (124 to 248 atoms): 445 to 1,780 s each on one H100.", "r²SCAN transmission in our DFT code, 2 runs (62 atoms): 892 to 3,482 s each on 16 vCPUs (Intel Xeon, Intel Xeon Platinum 8488C).", "PBEsol transmission in our DFT code, 2 runs (62 atoms): 471 to 2,696 s each on 16 vCPUs (AMD EPYC 9755, Intel Xeon).", "LAK transmission in our DFT code, 2 runs (62 atoms): 877 to 3,646 s each on 16 vCPUs (Intel Xeon, Intel Xeon Platinum 8488C).", "PBEsol+SOC transmission in our DFT code, 2 runs (62 atoms): 2,753 to 2,880 s each on 32 vCPUs (AMD EPYC, Intel Xeon).", "r²SCAN relaxation of a bicrystal and its third vector, in our DFT code, 4 runs (32 to 64 atoms): 42 to 215 s each on 16 vCPUs (AMD EPYC, Intel Xeon 6975P-C).", "r²SCAN transmission in our DFT code (124 atoms): 3,036 s on 32 vCPUs (Intel Xeon).", "LAK transmission in our DFT code (124 atoms): 1,740 s on 32 vCPUs (AMD EPYC)."]}